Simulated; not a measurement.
{"material": "amorphous InGaZnO₄", "defect": "interstitial H", "method": "These results are calculated by density functional theory, in the hybrid HSE06 unless a key names another functional. The film is modelled by 6 periodic cells, with no surface, which were chosen from 8 for a low energy and a wide gap. First the learned potential PET-MAD-S 1.6 quenched them from the melt at about 60 K/ps, with springs to keep hot anions from pairing. r²SCAN then aged each by keeping whichever of over 100 local disturbances lowered it, and r²SCAN+rVV10 relaxed it to zero stress. Plain r²SCAN then relaxed its atoms once more. Each site is a random hollow of a cell. The film only relaxes about the defect, and isn't melted or annealed with it, so an impurity that was there during growth may be bonded otherwise. The search can move the defect by a bond or more, and to another place at each charge. Our plane-wave PAW DFT code relaxed each charge at fixed volume and spin, first in r²SCAN (500 eV) from distorted starts and from the neighbouring charges' structures, and then in HSE06 (450 eV) from the best of those, at the k-point (¼, ¼, ¼), with Γ too for the band edges. Spin–orbit coupling and zero-point motion are left out. Charged cells have Kumagai and Oba's correction, and vertical levels that of Gake et al., both in our own code, with the film's dielectric constants from perturbation theory in r²SCAN, at Γ in one to three of its cells.", "known_error": "In our tests, mostly on vacancies, H and main-group guests in oxides and nitrides, a site's thermodynamic level in HSE06 moved by 0.05 eV in VASP at the same structures (root mean square), by 0.2 in a cell four times as large, and by 0.2 with 60% more starts, which moved a mean of six sites by 0.1. Most hardly moved, and a few by 1 eV or more. Those starts moved HSE06's vertical levels by 0.4 eV, and formation energies in both HSE06 and r²SCAN by 0.2, apart from two sites in Si₃N₄. Where we compared them, HSE06's gaps of such cells lay from about 1.5 eV under measured ones (SiO₂ and AlN) to about 1 over (Nb₂O₅), so whether a level near an edge is in a real film's gap isn't settled.", "check_against_measurements": "In HSE06, eleven vertical levels in amorphous oxides were 0.9 eV from measured absorption, photoemission and detrapping energies (root mean square), which misses our bar of 0.6, though an absorption also has the attraction that these leave out. The error in a change was 1.2 eV, against 2.1 for predicting none. HSE06's thermodynamic levels in two silicate glasses failed against redox potentials in melts: under 80% of pairs were in order, and changes were worse than predicting none. A melt compensates each charge and these cells don't, and the errors follow the defect's charge, by about 1 eV for each unit.", "definitions": "A level is the Fermi level at which two relaxed charges are equal in energy, whatever barrier lies between them. A vertical level keeps the atoms of its first charge, and has no attraction between electron and hole. Each method's edges are its own highest filled and lowest empty levels of the same cell with nothing added. They can be tail states, and they and the film's own traps can lie on the miscoordinated atoms that a fast quench leaves. U is the level at which a charge gains an electron less that at which it loses one. It is given only at sites where every carrier is on or beside the defect, so its mean needn't be the difference of the mean levels. A carrier counts as spread if under about half of it lies in a sphere of 15 atoms' volume. So small a cell can't hold a shallow, hydrogen-like state. A state with no unpaired electron is spin-restricted. Each method has its own state of each charge, which is the lowest that it found, except that one with a spread carrier has to be 0.7 eV lower to count, and one with a carrier trapped elsewhere 0.5 eV. Charges that weren't tried can be lower, as the film itself can trap further carriers. A bond is any contact within 0.45 Å of the covalent radii's sum that no third atom bridges at over 80°. Formation energies have the Fermi level at the method's own valence edge, and exchange atoms with H₂ molecules. They leave out what the glass itself gained, where undoing the defect shows a gain. An atom's spin or share is that in its Voronoi cell.", "charges_tried": ["+1", "0", "−1"], "site": "10 of 12", "place_angstrom": [7.24, 2.29, 9.61], "the_host_cells_atoms_by_number_of_bonds_in_r2scan": {"Ga": {"4": 9, "5": 5, "6": 1}, "In": {"5": 5, "6": 10}, "O": {"3": 24, "4": 36}, "Zn": {"4": 11, "5": 4}}, "structure_before_relaxing_made_from_the_r2scan_host": {"lattice_angstrom": [[10.903, -0.011, -0.027], [-0.012, 10.698, -0.102], [-0.027, -0.1, 10.955]], "positions_angstrom": {"Ga1": [5.69, 5.49, 4.15], "Ga2": [9.83, 1.01, 4.79], "Ga3": [9.52, 4.23, 11.1], "Ga4": [4.11, -0.54, 3.29], "Ga5": [3.78, 9.61, 0.17], "Ga6": [2.34, 6.7, 9.95], "Ga7": [9.78, 8.36, 5.24], "Ga8": [8.16, 7.44, -0.08], "Ga9": [10.02, 4.22, 5.88], "Ga10": [1.46, 1.82, 6.13], "Ga11": [1.55, 4.39, 7.52], "Ga12": [-0.01, 6.71, 0.47], "Ga13": [7.14, 2.9, 5.71], "Ga14": [5.01, 8.21, 5.47], "Ga15": [5.27, 1.11, 8.09], "In16": [8.59, 1.51, 8.51], "In17": [2.72, 9.09, 8.07], "In18": [6.26, 4.55, 12.26], "In19": [7.21, 10.22, 10.59], "In20": [3.75, 6.66, 1.92], "In21": [1.58, 0.93, 1.96], "In22": [7.14, 10.53, 5.3], "In23": [9.68, 1.56, 0.81], "In24": [7.26, 4.57, 8.95], "In25": [11.16, 9.44, 10.3], "In26": [0.88, 8.36, 2.6], "In27": [9.12, 5.59, 3.28], "In28": [4.13, 5.8, 7.1], "In29": [4.2, 4.17, -1.23], "In30": [3.87, 2.98, 3.33], "O31": [9.85, 7.59, 10.16], "O32": [3.21, 2.49, 10.66], "O33": [10.76, 5.06, 7.33], "O34": [8.02, 0.63, 1.49], "O35": [9.54, 3.87, 1.92], "O36": [7.96, 1.67, 4.49], "O37": [6.08, 3.6, 10.45], "O38": [9.01, 0.54, 6.68], "O39": [3.69, 0.23, 8.37], "O40": [5.23, 7.38, 3.78], "O41": [9.3, 10.7, 9.89], "O42": [10.69, 9.85, 1.39], "O43": [1.63, 2.57, 7.81], "O44": [3.7, 7.79, 6.78], "O45": [4.45, 4.93, 2.85], "O46": [3.91, 9.66, 4.97], "O47": [2.21, 10.51, 0.02], "O48": [7.72, 8.63, 1.25], "O49": [5.56, 3.63, 4.93], "O50": [2.52, 4.99, 6.0], "O51": [9.61, 8.48, 7.1], "O52": [2.04, 9.99, 3.12], "O53": [8.32, 4.37, 5.25], "O54": [5.74, 2.71, 2.07], "O55": [2.07, 6.73, 3.03], "O56": [0.3, 5.04, -0.19], "O57": [-0.04, 4.95, 4.36], "O58": [3.71, 8.11, 9.82], "O59": [3.05, 5.4, 11.16], "O60": [10.59, 1.43, 3.07], "O61": [8.25, 6.23, 7.98], "O62": [0.65, 8.06, 4.85], "O63": [8.11, 5.48, 10.88], "O64": [6.79, 0.59, 8.94], "O65": [1.24, 7.59, 8.7], "O66": [5.65, 6.68, 0.85], "O67": [0.68, 2.01, 0.3], "O68": [3.73, 1.06, 2.41], "O69": [1.96, 3.17, 2.44], "O70": [5.79, 6.15, 5.9], "O71": [6.55, 8.85, 6.33], "O72": [7.79, 3.18, 7.49], "O73": [5.41, 5.67, 8.77], "O74": [10.7, 2.55, 5.58], "O75": [2.7, 5.26, 8.66], "O76": [1.02, 10.36, 8.58], "O77": [4.71, 2.93, 8.02], "O78": [8.9, 2.84, 10.13], "O79": [7.13, 5.43, 2.98], "O80": [0.73, 0.15, 5.84], "O81": [7.06, 8.27, 9.62], "O82": [9.15, 9.87, 4.26], "O83": [2.93, 2.13, 5.09], "O84": [6.08, 10.27, 3.39], "O85": [8.66, 7.05, 4.75], "O86": [10.09, 7.01, 2.05], "O87": [5.94, 1.32, 6.31], "O88": [4.17, 8.82, 1.79], "O89": [1.47, 7.77, 0.44], "O90": [5.23, 10.69, 0.02], "Zn91": [7.69, 8.19, 7.76], "Zn92": [10.29, 6.86, 8.16], "Zn93": [1.55, 6.1, 4.72], "Zn94": [0.2, 3.35, 3.21], "Zn95": [1.78, 3.77, 0.58], "Zn96": [10.51, 10.23, 7.29], "Zn97": [5.43, 7.18, 9.97], "Zn98": [4.33, 2.7, 6.2], "Zn99": [8.96, 9.74, 2.29], "Zn100": [1.98, 9.57, 5.04], "Zn101": [7.74, 6.07, 6.13], "Zn102": [6.83, 1.35, 2.84], "Zn103": [2.18, 1.23, 9.48], "Zn104": [4.72, 1.74, 0.7], "Zn105": [6.16, 8.3, 2.34], "H106": [7.24, 2.29, 9.61]}}, "gap_in_hse06_ev": 2.78, "gap_in_r2scan_ev": 1.63, "levels": [{"charges": "+1/0", "above_valence_edge_in_hse06_ev": null, "below_conduction_edge_in_hse06_ev": null, "notes_on_hse06": ["Here there is no value, as a carrier is spread over the cell at charge 0."]}, {"charges": "0/−1", "above_valence_edge_in_hse06_ev": null, "below_conduction_edge_in_hse06_ev": null, "notes_on_hse06": ["Here there is no value, as a carrier is spread over the cell at charge 0 and −1."]}], "gained_by_the_glass_itself_in_hse06_ev": 0.08, "gained_by_the_glass_itself_in_r2scan_ev": 0.03, "states_in_hse06": [{"charge": "+1", "unpaired_electrons": 0, "carriers": "on or beside the defect", "lowest_of_the_charges_tried_at_fermi_levels": "throughout the gap", "formation_energy_in_hse06_ev": -3.61, "formation_energy_in_r2scan_ev": -2.68, "correction_included_in_hse06_ev": 0.12, "bonds_of_the_added_H": "O at 0.97 Å", "unpaired_electrons_tried_in_either_method": [0], "starts": {"HSE06": 1, "r²SCAN": 20}, "largest_force_ev_per_angstrom": 0.042, "relaxed_positions_of_atoms_that_moved_over_0.15_angstrom": {"Ga2": [9.86, 0.94, 5.04], "Ga3": [10.15, 3.32, 11.07], "Ga12": [-0.17, 6.53, 0.45], "In18": [6.47, 4.62, 12.21], "In21": [1.06, 0.87, 1.85], "In23": [8.5, 2.26, 2.56], "In24": [7.55, 4.64, 8.99], "In25": [10.93, 9.32, 10.26], "In26": [0.99, 8.31, 2.5], "In30": [3.77, 2.97, 3.46], "O32": [3.1, 2.64, 10.6], "O40": [5.11, 7.26, 3.79], "O41": [9.19, 10.41, 9.46], "O45": [4.53, 4.74, 2.75], "O47": [2.43, 10.75, 0.2], "O52": [1.98, 10.15, 3.06], "O54": [6.57, 2.78, 2.05], "O56": [0.4, 4.91, -0.1], "O60": [10.44, 1.5, 3.26], "O64": [6.67, 0.98, 9.25], "O67": [0.46, 2.03, 0.16], "O68": [4.19, 1.16, 2.56], "O69": [1.93, 2.97, 2.41], "O76": [1.02, 10.34, 8.74], "O78": [8.92, 3.12, 9.79], "O80": [0.67, 0.17, 5.98], "O84": [6.02, 10.04, 3.37], "O88": [4.02, 8.76, 1.86], "O89": [1.32, 7.71, 0.38], "O90": [5.3, 10.63, 0.26], "Zn94": [0.33, 3.36, 3.39], "Zn95": [1.99, 3.98, 0.72], "Zn96": [10.38, 10.21, 7.53], "Zn102": [6.16, 0.82, 2.13], "Zn103": [1.84, 1.37, 9.55], "Zn104": [3.99, 1.4, 0.59], "H106": [6.35, 2.59, 10.37]}}, {"charge": "0", "unpaired_electrons": 1, "carriers": "some spread over the cell", "bonds_of_the_added_H": "O at 0.97 Å", "atoms_with_most_spin": [{"atom": "In17", "spin": 0.04, "from_the_added_atom_angstrom": 5.9, "bonds": "O at 2.04, O at 2.10, O at 2.19, O at 2.20, O at 2.24 Å"}], "unpaired_electrons_tried_in_either_method": [1], "starts": {"HSE06": 2, "r²SCAN": 23}, "largest_force_ev_per_angstrom": 0.016, "relaxed_positions_of_atoms_that_moved_over_0.15_angstrom": {"Ga2": [9.85, 0.94, 5.05], "Ga3": [10.15, 3.33, 11.08], "Ga12": [-0.17, 6.53, 0.45], "In18": [6.46, 4.62, 12.21], "In21": [1.06, 0.87, 1.86], "In23": [8.49, 2.26, 2.56], "In24": [7.54, 4.64, 8.99], "In25": [10.93, 9.32, 10.26], "In30": [3.76, 2.97, 3.46], "O32": [3.08, 2.65, 10.61], "O39": [3.77, 0.13, 8.5], "O40": [5.11, 7.27, 3.78], "O41": [9.19, 10.41, 9.46], "O45": [4.53, 4.74, 2.74], "O47": [2.42, 10.76, 0.21], "O52": [1.98, 10.15, 3.08], "O54": [6.57, 2.78, 2.05], "O56": [0.41, 4.91, -0.1], "O60": [10.43, 1.5, 3.26], "O64": [6.68, 1.0, 9.26], "O67": [0.43, 2.02, 0.16], "O68": [4.19, 1.16, 2.57], "O69": [1.92, 2.98, 2.41], "O76": [1.02, 10.36, 8.74], "O78": [8.93, 3.13, 9.78], "O80": [0.65, 0.17, 5.97], "O84": [6.02, 10.04, 3.37], "O88": [4.01, 8.77, 1.85], "O89": [1.32, 7.71, 0.39], "O90": [5.31, 10.64, 0.26], "Zn94": [0.32, 3.37, 3.39], "Zn95": [2.0, 4.0, 0.74], "Zn96": [10.38, 10.21, 7.54], "Zn102": [6.16, 0.82, 2.13], "Zn103": [1.79, 1.39, 9.58], "Zn104": [3.98, 1.41, 0.59], "H106": [6.34, 2.58, 10.34]}}, {"charge": "−1", "unpaired_electrons": 0, "carriers": "some spread over the cell", "bonds_of_the_added_H": "O at 0.98 Å", "unpaired_electrons_tried_in_either_method": [0], "starts": {"HSE06": 1, "r²SCAN": 15}, "largest_force_ev_per_angstrom": 0.027, "relaxed_positions_of_atoms_that_moved_over_0.15_angstrom": {"Ga2": [9.85, 0.93, 5.05], "Ga3": [10.16, 3.33, 11.08], "Ga12": [-0.17, 6.53, 0.45], "In18": [6.45, 4.62, 12.2], "In21": [1.06, 0.87, 1.86], "In23": [8.49, 2.27, 2.56], "In24": [7.55, 4.64, 8.99], "In25": [10.94, 9.32, 10.26], "In30": [3.76, 2.97, 3.47], "O32": [3.06, 2.66, 10.61], "O39": [3.83, 0.09, 8.55], "O40": [5.12, 7.27, 3.78], "O41": [9.19, 10.41, 9.45], "O45": [4.53, 4.74, 2.74], "O47": [2.43, 10.77, 0.22], "O52": [1.98, 10.15, 3.09], "O54": [6.57, 2.78, 2.05], "O56": [0.41, 4.91, -0.09], "O60": [10.43, 1.5, 3.27], "O64": [6.7, 1.03, 9.27], "O67": [0.42, 2.01, 0.17], "O68": [4.18, 1.17, 2.56], "O69": [1.92, 2.98, 2.41], "O76": [1.03, 10.37, 8.73], "O78": [8.94, 3.15, 9.78], "O80": [0.64, 0.16, 5.97], "O84": [6.02, 10.05, 3.37], "O88": [4.02, 8.78, 1.84], "O89": [1.32, 7.7, 0.39], "O90": [5.32, 10.65, 0.26], "Zn94": [0.32, 3.37, 3.4], "Zn95": [2.01, 4.03, 0.76], "Zn96": [10.38, 10.21, 7.53], "Zn102": [6.15, 0.83, 2.13], "Zn103": [1.75, 1.4, 9.61], "Zn104": [3.98, 1.41, 0.58], "H106": [6.35, 2.57, 10.33]}}]}